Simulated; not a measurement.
{"fragment": "TiCpCl", "formula": "TiC5H5Cl", "abbreviations": {"Cp": "cyclopentadienyl, C5H5"}, "face": "TiN(100)", "about": "Part of a network of reactions for the thermal atomic layer deposition of TiN on itself. The slab was cut from the crystal at rev-vdW-DF2's lattice (a = 4.230 Å), and is 6.4 Å thick, with its lowest 50% of atoms held and N and Ti outermost. In rev-vdW-DF2 it had the lowest surface energy of 6 endings with the film's own formula, of 6 low-index faces that aren't polar, each in its smallest cell. In rev-vdW-DF2's tests of this slab with Cl, CO and an adatom, a finer k-mesh than the energies' moved an energy of adsorption by up to 0.03 eV (1.4%), a wider cell (where the site was the same) by 0.010 eV (0.5%), and more held layers by 0.12 eV (6.2%), where the percentages are of those energies' mean size. Its low work function can bring the program's warning of density in the vacuum, but 7.5 Å more vacuum moved the energies of NH₃, NH₂ and Br by under 0.001 eV (0.1% of their binding). Vibrations are taken on a rigid slab, so by the reduced mass the stretch of a bond to one of its N, other than H's, can be a quarter or more too low.", "method": "Plane-wave PAW DFT. rev-vdW-DF2 made the structures and vibrations, from starts that learned potentials proposed, and r²SCAN+rVV10, optB88-vdW and RPBE are single points on those structures. optB88-vdW is close kin to rev-vdW-DF2, so their agreement shows little, and RPBE has no dispersion, so it binds large fragments too weakly. A star marks what is adsorbed. Each fragment is alone in its cell on a clean face, where a film that grows is crowded and rough. Energies are electronic, with no zero-point energy unless they say so. The slab is Ti48N48, with its lowest 48 atoms held, in a cell of 1.07 nm² by 25 Å, with a dipole correction. Its k-mesh is 2×2 shifted for structures and 3×3 for energies, which are extrapolated from a Gaussian smearing of 0.2 eV. Each energy had a search for lower electronic states. rev-vdW-DF2's also tested for a magnet, and the other methods have spin only where it found one. Free molecules and solids were relaxed in rev-vdW-DF2 too, in cells and meshes of their own, and each method has one cutoff for them and the slab. Atoms count as bonded within 1.22 times the sum of their covalent radii plus 0.1 Å, and hollows of different stacking aren't told apart. Wavenumbers are with the slab held still, so by the reduced mass the stretch of a bond to one of its atoms is too low, by up to about half where that atom is much the lighter.", "search": "The learned potential PET-MAD relaxed 112 starts, which were made by docking it at random sites. It then tried 96 changes to the lowest. Another learned potential relaxed 144 more starts. DFT relaxed 2 of the proposed structures.", "known_errors": ["Against 9 binding energies of H, O and small molecules on Ru, Rh and Ir, derived from measurements, the mean absolute error was 0.33 eV (29% of the mean size) in rev-vdW-DF2, 0.49 (43%) in r²SCAN+rVV10, 0.33 (29%) in optB88-vdW and 0.29 (25%) in RPBE. In rev-vdW-DF2, all of them were too strong. RPBE's error is mostly that of NH₃ and two alkanes, which it binds too weakly or not at all. In rev-vdW-DF2, 7 differences between them of over 0.2 eV (0.61 on average) were 25% off, and 100% had the right sign. So rev-vdW-DF2 missed our pass mark (0.2 eV and 25%, with differences under 50% off and 85% right in sign). Trends between faces are barely tested. No measured case had a halogen, a precursor or a large ligand, or was on Mo or a compound.", "In all 26 whole reactions that were checked against tabulated enthalpies (of metal halides, carbonyls and RuO₄), all four methods put the way from the gaseous precursor to the film too far uphill, by a mean 1.6 to 1.9 eV a molecule (47% to 57% of the mean size). Their spread doesn't show this error, and how it's shared among the steps is unknown.", "A random 75 early fragments were searched again, about three times as hard and from another seed. In rev-vdW-DF2 that found a state over 0.1 eV lower (3% of a mean formation energy) in 6 of them, by at most 0.8 eV. The larger ones among them had had about 50 to 65 starts on PET-MAD, where later ones have 112."], "first_starts_that_became_something_else_on_PET-MAD": {"TiH(cyclo[CCHCHCHCH])Cl*": 1}, "formation_energy_eV": {"reaction": "Ti(solid) + 5 CH4(g) + HCl(g) → TiCpCl* + 8 H2(g)", "rev-vdW-DF2": 2.25, "r²SCAN+rVV10": 2.57, "optB88-vdW": 2.02, "RPBE": 4.2, "range": "2.18 eV, 79% of their mean size (0.55 eV without RPBE)", "signs": "agree"}, "in_rev-vdW-DF2": {"bonded": "Ti to 1 N and 4 Ti; C to 1 Ti; Cl to 1 Ti", "bonds_to_the_slab_Å": {"Ti1–N(s)": [1.95], "Ti1–Ti(s)": [2.96, 3.01, 3.01, 3.02], "C2–Ti(s)": [2.66], "Cl12–Ti(s)": [2.56]}, "own_bonds_Å": {"Ti1–C2": 2.27, "Ti1–C4": 2.33, "C2–C4": 1.44, "Ti1–C6": 2.41, "C4–C6": 1.41, "Ti1–C8": 2.41, "C6–C8": 1.42, "Ti1–C10": 2.33, "C2–C10": 1.44, "C8–C10": 1.41, "Ti1–Cl12": 2.33}, "bader_charge_e": -0.03, "bader_charges_e": {"Ti1": 1.29, "C2": -0.29, "C4": -0.16, "C6": -0.12, "C8": -0.12, "C10": -0.16, "Cl12": -0.69}, "work_function_eV": {"clean": 3.17, "with_it": 3.49}, "d_band_centre_of_the_bonded_atoms_when_clean_eV": 0.79, "largest_move_of_a_slab_atom_Å": 0.13, "wavenumbers_cm-1": "49 81 82 92 129 133 179 198 273 337 365 384 590 591 745 754 802 811 823 881 882 981 982 1035 1052 1102 1230 1322 1354 1403 1419 3001 3124 3136 3150 3153", "structure_Å": "Ti1 0.00 0.00 1.97; C2 -2.15 -0.43 2.57; H3 -3.06 -0.61 1.99; C4 -1.81 0.83 3.18; H5 -2.27 1.79 2.97; C6 -0.82 0.57 4.16; H7 -0.31 1.32 4.76; C8 -0.54 -0.82 4.17; H9 0.22 -1.31 4.78; C10 -1.35 -1.45 3.19; H11 -1.40 -2.52 2.99; Cl12 2.23 0.44 2.51; Ti(s) -2.15 -0.44 -0.08; Ti(s) 0.42 -2.17 -0.08; Ti(s) -0.44 2.15 -0.08; Ti(s) 2.12 0.42 -0.05; N(s) -0.01 -0.01 0.02"}, "run_times": ["a search for a fragment's poses with the learned potential PET-MAD (108 atoms): 771 s on 16 vCPUs (AMD EPYC).", "relaxations with a learned potential, and not DFT (108 atoms): 17 s on one shared H100.", "rev-vdW-DF2 relaxation of a slab, 3 runs (96 to 108 atoms): 72 to 633 s each on 16 vCPUs (AMD EPYC, Intel Xeon).", "rev-vdW-DF2 single point on a slab, with a search for lower electronic states, 3 runs (96 to 108 atoms): 53 to 1,140 s each on 16 vCPUs (AMD EPYC, Intel Xeon).", "r²SCAN+rVV10 single point on a slab, with a search for lower electronic states, 2 runs (96 to 108 atoms): 141 to 172 s each on 16 vCPUs (AMD EPYC).", "optB88-vdW single point on a slab, with a search for lower electronic states, 2 runs (96 to 108 atoms): 53 to 119 s each on 16 vCPUs (AMD EPYC, Intel Xeon).", "RPBE single point on a slab, with a search for lower electronic states, 2 runs (96 to 108 atoms): 105 to 125 s each on 16 vCPUs (Intel Xeon).", "rev-vdW-DF2 force constants of an adsorbate by finite differences in the DFT code, 2 runs (108 atoms): 1,108 to 1,377 s each on 16 vCPUs (Intel Xeon)."]}